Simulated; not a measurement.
{"formula": "Ti4V2Ga3", "space_group": "C2/m", "property": "Bader charges", "method": {"name": "r²SCAN, with Bader's analysis of the density", "program": "our DFT code", "known_error": "In our tests on over 100 crystals, our DFT code's and VASP's mean charges of an element differed by 0.01 e in the median, and by about 0.3 e at most, in perchlorates, where our DFT code's match a calculation with all the electrons."}, "notes": ["Sites are numbered by element in the order of the structure's list, and are given only where an element's atoms differ by 0.05 e or more.", "A Bader charge is not an oxidation state: in a salt it's usually smaller, and in an alloy it also counts how the atoms share the space.", "Our own script averages the atoms' charges, and gives any maximum of the density on a bond between two like atoms of a non-metal or metalloid to those atoms.", "Electrons between the atoms, as in an electride, count as an atom's unless the density has a maximum there."], "caution": "The crystal's structure or ground state is in some doubt; see the notes after the results.", "structure": {"cell": {"a": 13.349, "b": 3.212, "c": 6.994, "beta": 111.32}, "sites": [["Ti", "4i", 0.2062, 0, 0.319], ["Ti", "4i", 0.4585, 0, 0.6665], ["V", "4i", 0.3307, 0, 0.007], ["Ga", "2a", 0, 0, 0], ["Ga", "4i", 0.1325, 0, 0.6685]], "relaxed_in": "r²SCAN", "starting_structure": "a calculated one from the Alexandria database"}, "values": {"mean_charges_e": {"Ti": 0.8, "V": 0.24, "Ga": -1.22}, "charges_of_unlike_sites_e": {"Ti1": 0.74, "Ti2": 0.85}, "mean_basin_volumes_Å3": {"Ti": 12.8, "V": 14.2, "Ga": 20.0}}, "ground_state": {"method": "r²SCAN", "program": "our DFT code", "energy_above_hull_meV_per_atom": 106, "magnetic_order": "antiferromagnetic"}, "notes_on_the_results": {"notes": ["The remaining notes are on the crystal's structure and ground state.", "Only some starts reach its moments, and DFT often gives such a metal moments that the real one lacks, so this one's may not be real."]}, "run_times": {"this_property": ["Our DFT code, r²SCAN single point with Bader charges (9 atoms, 756 k-points, spin-polarised): 3.1 min on 16 vCPUs (Intel Xeon)."]}}